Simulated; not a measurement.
{"formula": "La3Mg4Pt4", "space_group": "Immm", "property": "orbital make-up of the electronic states", "method": {"name": "r²SCAN, with Löwdin's projections of the states", "program": "our DFT code", "known_error": "In our tests on 61 crystals, our DFT code and VASP agreed within 0.05 eV on a centre and 1 point on a share nine times in ten, but another choice of orbitals often changes a share by 10 to 60% of itself, and typically moves a centre by 0.1 eV, or by 0.3 for an early metal's d and 0.7 for a metal's p."}, "notes": ["Our DFT code projects the states on free atoms' orbitals, made orthogonal by Löwdin's method, and our own script averages over energy, so counts and shares are approximate.", "A shell's centre is the mean energy of the middle 80% of its filled states, over all its element's atoms, and its marks are the means around their 10% and 90% points. Its count includes its share of the bonds, so a formally empty shell has one too.", "Energies are from the Fermi level, and states are counted down to −12 eV, or −17 for La 5d. A shell may have gaps between its marks, so its centre is a mean and needn't be a level. Weight in a distant band can pull a mark far out, and the centre too.", "Densities of states are of both spins, and are converged to about 5%, except beside narrow peaks and in dips. Those at the Fermi level are averaged over about 0.1 eV, so beside a steep edge they take in its tail.", "The rest of the states lies in shells that aren't named, such as most elements' outer s, or in no orbital, as between the atoms. Most metals' empty p shells aren't projected on, so their neighbours' counts and shares take in part of that weight.", "The d shell of La is wide enough to take in part of the neighbours' states, so its weight in the filled states and at the Fermi level can be too high.", "The f shell of La is empty in the free atom, so its count is mixed in from other states, and its weight in the filled states and at the Fermi level depends much on the projection.", "These states are calculated without spin–orbit coupling, which would split Pt 5d."], "values": {"filled_shells": {"La 5d": {"electrons_per_atom": 2.3, "centre_eV": -2.61, "lower_mark_eV": -4.6, "upper_mark_eV": -0.3}, "La 4f": {"electrons_per_atom": 0.2, "centre_eV": -2.18, "lower_mark_eV": -3.7, "upper_mark_eV": -0.2}, "Pt 5d": {"electrons_per_atom": 9.2, "centre_eV": -3.34, "lower_mark_eV": -4.1, "upper_mark_eV": -2.6}}, "states_at_the_fermi_level_per_eV_per_atom": 0.54, "mean_states_per_eV_per_atom_in_ranges_from_the_fermi_level": {"−1.5 to 0 eV": 0.4, "−0.3 to 0 eV": 0.57, "0 to 0.3 eV": 0.53, "0 to 1.5 eV": 0.66}, "shares_at_the_fermi_level_percent": {"La 5d": 47, "Pt 5d": 9, "La 4f": 5, "the rest": 39}, "states_at_the_fermi_level_per_eV_per_atom_of_its_element": {"La 5d": 0.92, "La 4f": 0.1, "Pt 5d": 0.13}}, "structure": {"cell": {"a": 4.05, "b": 8.125, "c": 15.047}, "sites": [["La", "2a", 0, 0, 0], ["La", "4j", 0.5, 0, 0.385], ["Mg", "8l", 0, 0.3099, 0.323], ["Pt", "4h", 0, 0.2157, 0.5], ["Pt", "4i", 0, 0, 0.2341]], "relaxed_in": "r²SCAN", "starting_structure": "a calculated one from the Alexandria database"}, "ground_state": {"method": "r²SCAN", "program": "our DFT code", "energy_above_hull_meV_per_atom": 5, "magnetic_order": "none"}, "notes_on_the_results": {"notes": ["Within 1.5 eV of the Fermi level the density of states, per eV and atom and averaged over about 0.1 eV, is highest (0.83) at +1.35 eV. Within 1.5 eV of the Fermi level it is lowest (0.27) at the lower end of that range."]}, "run_times": {"this_property": ["Our DFT code, r²SCAN single point with density of states (11 atoms, 9×9×9 k-mesh, 17×17×17 k-mesh for the density of states): 71 s on 16 vCPUs (AMD EPYC)."]}}